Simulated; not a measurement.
{"formula": "Sr4Al6WO16", "space_group": "I-43m", "property": "piezoelectric response", "method": {"name": "r²SCAN, from the Berry phases and stresses of strained cells, the Born charges and the vibrations at Γ, at 0 K", "program": "dft", "known_error": "In our tests of r²SCAN on three crystals like wurtzite, d₃₃ was 2 to 20% from the measured one, and a soft crystal's coefficients, or those whose electrons' and atoms' parts largely cancel, can be much further off."}, "notes": ["The values leave out spin–orbit coupling.", "The remaining notes are on the crystal's structure and ground state.", "In a wide-gap oxide of Ti, V, Nb, Ta, Mo or W, the gap in r²SCAN is typically 0 to 15% below the measured edge of absorption, by our tests."], "caution": "Some of these results are doubtful; see the notes after them.", "structure": {"cell": {"a": 9.533}, "sites": [["Sr", "8c", 0.2469, 0.2469, 0.2469], ["Al", "12d", 0.25, 0.5, 0], ["W", "2a", 0, 0, 0], ["O", "8c", 0.3927, 0.3927, 0.3927], ["O", "24g", 0.1583, 0.1583, 0.4965]], "relaxed_in": "r²SCAN", "starting_structure": "a calculated one from the Materials Project"}, "values": {"largest_longitudinal_e_C_per_m2": null, "largest_longitudinal_d_pC_per_N": null, "largest_shear_d_pC_per_N": null, "size_of_hydrostatic_d_pC_per_N": null, "largest_longitudinal_g_mV_m_per_N": null, "largest_thickness_coupling_k2_percent": null, "largest_shear_thickness_coupling_k2_percent": null, "largest_clamped_film_e31f_C_per_m2": null, "largest_harvesting_figure_GPa": null, "e_C_per_m2": null, "d_pC_per_N": null}, "ground_state": {"method": "r²SCAN", "program": "dft", "energy_above_hull_meV_per_atom": 22, "magnetic_order": "none"}, "notes_on_the_results": {"notes": ["No reliable coefficients were found. A vibration at Γ is imaginary, at 69i cm⁻¹, so in r²SCAN the crystal would distort, unless zero-point motion or heat holds it. The response to a strain is given only at a minimum. That vibration's kinetic energy is 95% O. Moving the atoms along the vibration at 69i cm⁻¹ would lower the space group to I-4, R3 or Cm, or further, depending on how its components are combined."]}, "run_times": {"this_property": ["r²SCAN DFPT Γ-point phonons, permittivity and Born charges with their ground state (27 atoms, 3×3×3 k-mesh, further k-points of its own for the field's response): 86 s on 16 vCPUs (AMD EPYC)."]}}